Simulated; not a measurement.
{"formula": "PdC10N2H10Cl6", "space_group": "P-1", "property": "electric field gradients and quadrupole couplings", "method": {"name": "r²SCAN+rVV10", "program": "dft", "known_error": "In our tests on 74 crystals, 83 quadrupole couplings of various elements lay typically 10% from the measured ones, and within 25% four times in five, though small ones can be far off."}, "notes": ["The gradients are for atoms at rest. Vzz is the tensor's principal value of largest size. A coupling is the size of eQVzz/h, for the isotope's tabulated quadrupole moment Q (Stone, IAEA, INDC(NDS)-0833, 2021). A site's number counts its element's sites in the structure's order.", "Our tests had no ²H, and no ¹⁴N in a molecule. Where water or a CH₃, NH₃ or NH₄ group turns, a measured coupling is an average, and can be far smaller.", "The remaining notes are on the crystal's structure and ground state.", "In a crystal of molecules, the gap in r²SCAN+rVV10 was typically 35 to 45% narrower than by G₀W₀ in our tests."], "caution": "Some of these results are doubtful; see the notes after them.", "structure": {"cell": {"a": 6.833, "b": 7.185, "c": 8.582, "alpha": 111.91, "beta": 93.11, "gamma": 95.44}, "sites": [["N", "2i", 0.2151, 0.647, 0.2304], ["H", "2i", 0.0905, 0.6232, 0.4372], ["H", "2i", 0.175, 0.9945, 0.6106], ["H", "2i", 0.1773, 0.4944, 0.1605], ["H", "2i", 0.346, 0.6771, 0.0289], ["H", "2i", 0.4361, 0.0528, 0.1812], ["Pd", "1a", 0, 0, 0], ["C", "2i", 0.1652, 0.7266, 0.3888], ["C", "2i", 0.2098, 0.9305, 0.481], ["C", "2i", 0.3025, 0.0493, 0.4034], ["C", "2i", 0.3119, 0.7571, 0.1564], ["C", "2i", 0.3579, 0.9633, 0.2407], ["Cl", "2i", 0.1085, 0.7347, 0.7842], ["Cl", "2i", 0.2124, 0.2272, 0.936], ["Cl", "2i", 0.3479, 0.3059, 0.5117]], "relaxed_in": "r²SCAN+rVV10", "starting_structure": "a measured one from the Crystallography Open Database"}, "values": {"sites": {"N": {"Vzz_1e21_V_per_m2": 2.02, "asymmetry": 0.28, "isotope": "14N", "quadrupole_coupling_size_MHz": 1.0, "highest_NQR_line_MHz": 0.82}, "H1": {"Vzz_1e21_V_per_m2": 2.8, "asymmetry": 0.06, "isotope": "2H", "quadrupole_coupling_size_MHz": 0.194, "highest_NQR_line_MHz": 0.148}, "H2": {"Vzz_1e21_V_per_m2": 2.71, "asymmetry": 0.05, "isotope": "2H", "quadrupole_coupling_size_MHz": 0.187, "highest_NQR_line_MHz": 0.143}, "H3": {"Vzz_1e21_V_per_m2": 2.74, "asymmetry": 0.13, "isotope": "2H", "quadrupole_coupling_size_MHz": 0.189, "highest_NQR_line_MHz": 0.148}, "H4": {"Vzz_1e21_V_per_m2": 2.78, "asymmetry": 0.08, "isotope": "2H", "quadrupole_coupling_size_MHz": 0.192, "highest_NQR_line_MHz": 0.148}, "H5": {"Vzz_1e21_V_per_m2": 2.83, "asymmetry": 0.08, "isotope": "2H", "quadrupole_coupling_size_MHz": 0.195, "highest_NQR_line_MHz": 0.15}, "Pd": {"Vzz_1e21_V_per_m2": null}, "C1": {"Vzz_1e21_V_per_m2": -3.45, "asymmetry": 0.77}, "C2": {"Vzz_1e21_V_per_m2": 2.85, "asymmetry": 0.44}, "C3": {"Vzz_1e21_V_per_m2": -3.87, "asymmetry": 0.05}, "C4": {"Vzz_1e21_V_per_m2": -3.49, "asymmetry": 0.9}, "C5": {"Vzz_1e21_V_per_m2": 2.76, "asymmetry": 0.33}, "Cl1": {"Vzz_1e21_V_per_m2": 18.4, "asymmetry": 0.12, "Vzz_axis": "towards a neighbouring Pd", "isotope": "35Cl", "quadrupole_coupling_size_MHz": 36.4, "highest_NQR_line_MHz": 18.3}, "Cl2": {"Vzz_1e21_V_per_m2": 17.2, "asymmetry": 0.11, "Vzz_axis": "towards a neighbouring Pd", "isotope": "35Cl", "quadrupole_coupling_size_MHz": 33.9, "highest_NQR_line_MHz": 17.0}, "Cl3": {"Vzz_1e21_V_per_m2": 35.4, "asymmetry": 0.23, "Vzz_axis": "towards a neighbouring C", "isotope": "35Cl", "quadrupole_coupling_size_MHz": 69.9, "highest_NQR_line_MHz": 35.2}}}, "ground_state": {"method": "r²SCAN+rVV10", "program": "dft", "energy_above_hull_meV_per_atom": 200, "magnetic_order": "none"}, "notes_on_the_results": {"notes": ["In 10²¹ V/m², Vzz comes out as −19.0 (asymmetry 0.03) at Pd. That isn't given as a value, since it's what is left of large parts that cancel, on which our codes have disagreed.", "By Löwdin's projections, Cl1's p orbital along the axis of Vzz holds 1.65 electrons, and the two across it 1.96 each on average; Cl2's p orbital along the axis of Vzz holds 1.66 electrons, and the two across it 1.94 each on average; Cl3's p orbital along the axis of Vzz holds 1.25 electrons, and the two across it 1.92 each on average. These counts move charge from anions to cations, so they compare only between sites with like neighbours, and to about 0.03 electron. In our tests such counts followed large changes of a gradient, but not always those of about 10%.", "Where the asymmetry is near 1, Vzz's sign and axis say little."]}, "run_times": {"this_property": ["r²SCAN+rVV10 single point with electric field gradients (29 atoms, 120 k-points): 16 s on 16 vCPUs (AMD EPYC).", "r²SCAN+rVV10 single point (29 atoms, 120 k-points): 19 s on 16 vCPUs (AMD EPYC).", "Together these used 9.3 vCPU-minutes."]}}